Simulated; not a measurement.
{"formula": "HfIr2", "space_group": "I4_1/amd", "property": "orbital make-up of the electronic states", "method": {"name": "r²SCAN, with Löwdin's projections of the states", "program": "our DFT code", "known_error": "In our tests on 61 crystals, our DFT code and VASP agreed within 0.05 eV on a centre and 1 point on a share nine times in ten, but another choice of orbitals often changes a share by 10 to 60% of itself, and typically moves a centre by 0.1 eV, or by 0.3 for an early metal's d and 0.7 for a metal's p."}, "notes": ["Our DFT code projects the states on free atoms' orbitals, made orthogonal by Löwdin's method, and our own script averages over energy, so counts and shares are approximate.", "A shell's centre is the mean energy of the middle 80% of its filled states, over all its element's atoms, and its marks are the means around their 10% and 90% points. Its count includes its share of the bonds, so a formally empty shell has one too.", "Energies are from the Fermi level, and states are counted down to −12 eV, or −17 for Hf 5d. A shell may have gaps between its marks, so its centre is a mean and needn't be a level. Weight in a distant band can pull a mark far out, and the centre too.", "Densities of states are of both spins, and are converged to about 5%, except beside narrow peaks and in dips. Those at the Fermi level are averaged over about 0.1 eV, so beside a steep edge they take in its tail.", "The rest of the states lies in shells that aren't named, such as most elements' outer s, or in no orbital, as between the atoms. Most metals' empty p shells aren't projected on, so their neighbours' counts and shares take in part of that weight.", "These states are calculated without spin–orbit coupling, which would split Hf 5d and Ir 5d."], "values": {"filled_shells": {"Hf 5d": {"electrons_per_atom": 3.0, "centre_eV": -3.11, "lower_mark_eV": -5.7, "upper_mark_eV": -0.7}, "Ir 5d": {"electrons_per_atom": 7.9, "centre_eV": -2.96, "lower_mark_eV": -5.3, "upper_mark_eV": -0.8}}, "states_at_the_fermi_level_per_eV_per_atom": 0.54, "mean_states_per_eV_per_atom_in_ranges_from_the_fermi_level": {"−1.5 to 0 eV": 1.01, "−0.3 to 0 eV": 0.77, "0 to 0.3 eV": 0.44, "0 to 1.5 eV": 0.31}, "shares_at_the_fermi_level_percent": {"Ir 5d": 62, "Hf 5d": 20, "the rest": 17}, "states_at_the_fermi_level_per_eV_per_atom_of_its_element": {"Hf 5d": 0.33, "Ir 5d": 0.5}}, "structure": {"origin_choice": 2, "cell": {"a": 3.937, "c": 24.713}, "sites": [["Hf", "8e", 0, 0.25, 0.2982], ["Ir", "8e", 0, 0.25, 0.1247], ["Ir", "8e", 0, 0.25, 0.7931]], "relaxed_in": "r²SCAN", "starting_structure": "a calculated one from the Open Quantum Materials Database"}, "ground_state": {"method": "r²SCAN", "program": "our DFT code", "energy_above_hull_meV_per_atom": 0, "magnetic_order": "none"}, "notes_on_the_results": {"notes": ["Within 1.5 eV of the Fermi level the density of states, per eV and atom and averaged over about 0.1 eV, is highest (1.31) at −1.05 eV. Within 1.5 eV of the Fermi level it is lowest (0.19) at +0.65 eV."]}, "run_times": {"this_property": ["Our DFT code, r²SCAN single point with density of states (12 atoms, 9×9×9 k-mesh, 17×17×17 k-mesh for the density of states): 53 s on 16 vCPUs (AMD EPYC)."]}}